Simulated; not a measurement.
{"formula": "MoO3", "space_group": "R3c", "property": "electronic permittivity and Born charges", "method": {"name": "HSE06 perturbation theory, with the ions held, on the structure from r²SCAN", "program": "dft", "known_error": "In our tests of HSE06 on 19 crystals without moments, the electronic permittivity was typically 2% from the measured one, and at worst 35% too low."}, "notes": ["The indices and the reflectance, at normal incidence, hold well below the gap and above the vibrations, and the polarisability is by Clausius and Mossotti's relation. A single permittivity is a mean over directions, and the single index and the reflectance follow from the mean electronic permittivity. The principal indices are listed lowest first, and the birefringence is their spread.", "Tensors have x along a and y in the plane of a and b, and a Born tensor is that of the atom at its site's listed position, with a row for each direction of the field.", "The structure's stability wasn't tested in HSE06.", "The remaining notes are on the crystal's structure and ground state.", "The gap in r²SCAN is typically 20 to 30% too narrow, by our tests."], "caution": "The crystal's structure or ground state is in some doubt; see the notes after the results.", "values": {"electronic_permittivity": 4.81, "refractive_index": 2.19, "principal_refractive_indices": [2.035, 2.268, 2.268], "birefringence": 0.233, "reflectance_below_the_gap": 0.14, "electronic_polarisability_Å3_per_formula_unit": 7.19, "electronic_permittivity_tensor": [[5.14, 0, 0], [0, 5.14, 0], [0, 0, 4.14]], "born_charges_e": [{"site": "Mo", "mean": 7.41, "tensor": [[8.22, -1.27, 0], [1.27, 8.22, 0], [0, 0, 5.77]]}, {"site": "O", "mean": -2.47, "tensor": [[-3.86, -1.34, 1.82], [-1.45, -1.62, 0.97], [1.41, 0.8, -1.92]]}]}, "measured": ["Measured on MoO3 (Pnma): electronic permittivity 5.7.", "Measured on MoO3 (Pnma): electronic permittivity 5.31.", "Measured on MoO3 (Pnma): electronic permittivity 5 (300 K, average over directions).", "Measured on MoO3 (Pnma): refractive index 2.3."], "structure": {"cell": {"a": 5.266, "c": 13.459}, "sites": [["Mo", "6a", 0, 0, 0], ["O", "18b", 0.0002, 0.4286, 0.2747]], "relaxed_in": "r²SCAN", "starting_structure": "a calculated one from the Alexandria database"}, "ground_state": {"method": "r²SCAN", "program": "dft", "energy_above_hull_meV_per_atom": 14, "magnetic_order": "none"}, "notes_on_the_results": {"notes": ["The field's first k-mesh was too coarse, so HSE06's response is from a finer one.", "The remaining notes are on the crystal's structure and ground state.", "The crystal's relaxation began in space group Cc with 8 atoms in the primitive cell, and ended within 0.03 Å of the higher symmetry of space group R3c.", "The crystal lies 14 meV per atom above another structure of this formula, one from the Materials Project in space group P2_1/c."]}, "run_times": {"this_property": ["HSE06 single point (8 atoms, 48 k-points): 11 s on 16 vCPUs (AMD EPYC).", "HSE06 DFPT permittivity and Born charges with their ground state (8 atoms, 48 k-points): 3.9 min on 16 vCPUs (AMD EPYC).", "HSE06 DFPT permittivity and Born charges with their ground state (8 atoms, 162 k-points, 240-point k-mesh for the field's response in a reduced basis, 672-point k-mesh for the sum of the electric susceptibility, 3×3×3 k-mesh for the exact exchange in that response): 19 min on 32 vCPUs (AMD EPYC).", "Together these used 11 vCPU-hours."]}}